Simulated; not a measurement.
{"material": "A free film of tetragonal (P4₂/nmc) ZrO2 with (100) faces, 6 layers of cations thick, at its crystal's own lattice, bare", "series": ["A free film of tetragonal (P4₂/nmc) ZrO2 with (100) faces, at its crystal's own lattice, bare. What changes is the thickness.", "A free film of a compound in the phase tetragonal (P4₂/nmc) with (100) faces, 6 layers of cations thick, at its crystal's own lattice, bare. What changes is the compound.", "A free film of ZrO2 with faces that come from the fluorite cube's {110}, 6 layers of cations thick, at its crystal's own lattice, bare. What changes is the phase and its face."], "method": "Plane-wave PAW DFT in VASP 6.6.1, with static nuclei and a 600 eV cutoff, on a neutral periodic film of Zr12O24 with 14 Å of vacuum and a dipole correction. It was cut from the crystal's r²SCAN+rVV10 structure (indexed on a cell of 3.595, 3.595 and 5.204 Å at 90.0°, 90.0° and 90.0°), with a face of 5.204 × 7.189 Å at 90.0°. Energies are on a 2×1 k-mesh that is shifted off Γ. Levels are on a 2×2 one with Γ, which can miss a band's edge, and so are HSE06's energies, as differences from r²SCAN+rVV10's. One-shot HSE06 is HSE06's energy and levels on r²SCAN+rVV10's orbitals, without self-consistency. There is no vibrational energy, substrate or electrode. The learned potential PET-MAD, with an electrostatic term of ours, relaxed 209 arrangements of a face on 1 cut between the layers of cations, with the inside held, and then 25 whole films. It also relaxed 14 starts made from the forms that like films take at another thickness or strain, in a smaller cell or in a like compound. With steps from PET-MAD, r²SCAN+rVV10 relaxed 8 structures, and this is the lowest. The others ended +0.00, +0.00, +0.00, +0.00, +0.00, +0.00 and +0.00 eV from it. One that only DFT keeps may have little or no barrier against leaving its phase. No larger cell was searched, and no other phase unless this film or a like one fell into it. Every atom was free, with no symmetry. The other functionals' values are single points on that structure and on its crystal's. By our own marks, a film keeps its phase if at most a twentieth of its middle layers' bonds break, as few are new, and as vectors they lie within 0.3 Å of the crystal's on average, and keep 40% of the differences between their lengths. A bond that moves by over 1.2 Å counts as broken.", "known_errors": ["r²SCAN+rVV10's bare surface energies, as means over Wulff shapes, against 17 measured on oxides, nearly all by calorimetry on powders: 28% off on average (our mark is 25%), and 7 are too large in size; the changes between them are 79% off (mark 50%), and 37 of 49 go the right way. This missed our marks. The measurements disagree too: monoclinic ZrO2 has 3.45 J/m² by its heat of solution (Radha et al., 2009), and 1.93 by that of adsorbing water (Drazin and Castro, 2015).", "r²SCAN+rVV10's shifts of the outer atoms, against 18 from diffraction on TiO2, Al2O3, MgO and ZnO: 64% off on average (our mark is 40%), and 12 are too large in size; 16 of 18 have the right sign. This missed our marks.", "The crystals' ionisation energies in HSE06, one-shot or self-consistent, against 9 from photoemission on oxides and GaN: 7% off on average (our mark is 10%), and 3 are too large in size; the changes between them are 71% off (mark 50%), and 24 of 27 go the right way. This missed our marks.", "A search with twice the effort, from another seed, found a lower form, by over 0.02 J/m², in 0 of 40 bare films that keep their phase. The largest gain was 0.00 J/m², or 0% of their mean surface energy.", "The records give the forms so found, but a film with no such start may have missed as much.", "In PBEsol, Quantum ESPRESSO's energies for each area differ from VASP's by 1.1% on average, in 82 of our bare films.", "On average over the 319 of our bare ZrO2 films that had both, one-shot HSE06 differs from self-consistent HSE06 by 0.2% in the energy for each area, +0.05 eV (+0.6%) in the ionisation energy and +0.12 eV (+2.4%) in the gap."], "doubts": ["Some of these results are doubtful; see the notes after them."], "thickness_at_the_crystal's_density_nm": 1.08, "r²SCAN+rVV10_phase": "Of the 64 bonds that its middle has as cut, it has broken 8, and it has made 0 new. As vectors they lie 0.45 Å from the crystal's, and have 121% of the differences between their lengths. The coordination there is 6.4. So it has left its phase, as it was cut. Of the compound's crystals that we calculated, each turned and strained to fit, the nearest to its middle is tetragonal (P4₂/nmc), with the atoms a root-mean-square 0.25 Å off, and the next is cubic P-43m (the rhombohedral R3m phase before any strain), at 0.31 Å. That is no close fit.", "energies": {"about": "The film's energy over that of its crystal, for the area of its two faces, so it's their mean.", "excess_energy_J_per_m2": {"r²SCAN+rVV10": 1.527, "r²SCAN": 1.268, "PBEsol": 1.153, "LDA": 1.406, "one-shot HSE06": 1.129, "HSE06": 1.127, "spread_as_percent_of_the_main_value": 26}, "the_compound's_usual_phase": "monoclinic (P2₁/c)", "the_film's_energy_over_that_phase's_crystal_meV_per_cation": {"r²SCAN+rVV10": 655.1, "r²SCAN": 573.4, "PBEsol": 527.3, "LDA": 601.9, "one-shot HSE06": 536.1, "HSE06": 534.1}, "its_own_crystal's_part_of_that_meV_per_cation": {"r²SCAN+rVV10": 60.9, "r²SCAN": 79.8, "PBEsol": 78.7, "LDA": 54.7, "one-shot HSE06": 96.6, "HSE06": 95.3}}, "r²SCAN+rVV10_stress": {"about": "The film's stress beyond its crystal's, as the mean of its two faces. It's positive where a face would shrink, and x is along the cell's first axis.", "excess_stress_N_per_m": {"xx": -5.28, "yy": 7.91, "xy": -0.04}}, "levels_eV": {"the_top's_vacuum_over_the_bottom's": {"r²SCAN+rVV10": 0.0, "r²SCAN": 0.0, "PBEsol": 0.0, "LDA": 0.0, "HSE06": 0.0}, "about_the_edges": "Against the vacuum beside each face. The film's own edges are its last filled and first empty levels, wherever in the film they lie.", "the_film's_own_edges": {"r²SCAN+rVV10": {"top": {"ionisation_energy": 6.04, "electron_affinity": 2.02}, "bottom": {"ionisation_energy": 6.04, "electron_affinity": 2.02}, "gap": 4.02}, "one-shot HSE06": {"top": {"ionisation_energy": 6.8, "electron_affinity": 1.6}, "bottom": {"ionisation_energy": 6.8, "electron_affinity": 1.6}, "gap": 5.2}, "HSE06": {"top": {"ionisation_energy": 6.74, "electron_affinity": 1.64}, "bottom": {"ionisation_energy": 6.74, "electron_affinity": 1.64}, "gap": 5.1}}}, "r²SCAN+rVV10_structure": {"about": "Coordinations are Hoppe's effective ones, with their weighted bond lengths. An anion's charge is Bader's, with its hydrogens'. A face's anions are those down to 1.2 Å under its outer layer of cations.", "space_group_within_0.05_A": "P2_1/m", "its_cut_leaves_two_like_faces": true, "the_crystal": {"coordination": 6.7, "bond_A": 2.156, "bader_charge_e": 2.69, "anions": ["8 O on 4 cations at 2.23 Å, -1.34 e"]}, "layers_of_cations_from_the_top": {"coordination": [5.6, 6.5, 6.4, 6.4, 6.5, 5.6], "bond_A": [2.114, 2.14, 2.126, 2.126, 2.14, 2.114], "bader_charge_e": [2.62, 2.64, 2.66, 2.66, 2.64, 2.62]}, "spacings_between_them_A": [1.152, 2.518, 1.265, 2.519, 1.151], "their_changes_from_the_crystal's_percent": [-35.9, 40.1, -29.6, 40.1, -35.9], "each_face's_anions_and_any_foreign_ones_inside": {"top": ["4 O on 3 cations at 2.15 Å, -1.32 e"], "bottom": ["4 O on 3 cations at 2.15 Å, -1.32 e"]}, "cell_A": [[5.204, 0.0, 0.0], [0.0, 7.189, 0.0], [0.0, 0.0, 23.4]], "fractional_positions": {"O": "0.3884 0.0001 0.7006; 0.3884 0.5001 0.7006; 0.9195 0.0000 0.6980; 0.9195 0.5000 0.6980; 0.4395 0.7501 0.6228; 0.4395 0.2501 0.6228; 0.9227 0.7500 0.6170; 0.9227 0.2500 0.6170; 0.7277 0.5000 0.5424; 0.7277 0.0000 0.5424; 0.2097 0.5000 0.5371; 0.2097 0.0000 0.5371; 0.2910 0.2500 0.4629; 0.2910 0.7500 0.4629; 0.7729 0.2499 0.4576; 0.7729 0.7499 0.4576; 0.5777 0.0000 0.3830; 0.5777 0.5000 0.3830; 0.0609 0.9999 0.3772; 0.0609 0.4999 0.3772; 0.5810 0.7499 0.3021; 0.5810 0.2499 0.3021; 0.1120 0.7498 0.2994; 0.1120 0.2498 0.2994", "Zr": "0.1687 0.7500 0.6839; 0.1687 0.2500 0.6839; 0.6573 0.0000 0.6347; 0.6573 0.5000 0.6347; 0.0098 0.2500 0.5270; 0.0098 0.7500 0.5270; 0.4909 0.5000 0.4730; 0.4909 0.0000 0.4730; 0.8431 0.7499 0.3653; 0.8431 0.2499 0.3653; 0.3318 0.9999 0.3161; 0.3318 0.4999 0.3161"}}, "notes_on_the_results": {"doubts": ["This film has left the phase that it was cut from, so its values are those of what it became, and its energy for each area isn't that phase's surface energy. "]}, "run_times": ["a crystal's r²SCAN+rVV10 relaxation in VASP, with steps from PET-MAD, 10 runs (12 to 24 atoms): 274 to 1,537 s each on 16 vCPUs (AMD EPYC, Intel Xeon).", "a search of the faces with the learned potential PET-MAD, 2 runs (36 atoms): 186 to 706 s each on 16 vCPUs (AMD EPYC).", "a film's r²SCAN+rVV10 relaxation in VASP, with steps from PET-MAD, 13 runs (36 atoms): 286 to 2,197 s each on 16 vCPUs (AMD EPYC, Intel Xeon).", "relaxations with the learned potential PET-MAD, 3 runs (36 atoms): 40 to 77 s each on 8 vCPUs (AMD EPYC, Intel Xeon).", "a film's single points in VASP, in r²SCAN+rVV10, r²SCAN, PBEsol and the LDA, with Bader's charges by critic2 (36 atoms): 358 s on 16 vCPUs (AMD EPYC).", "a film's one-shot HSE06 single point in VASP, after one in r²SCAN+rVV10 (36 atoms): 421 s on 16 vCPUs (Intel Xeon).", "a film's HSE06 single point in VASP, after one in r²SCAN+rVV10 (36 atoms): 2,553 s on 32 vCPUs (Intel Xeon).", "a crystal's single points in VASP, in r²SCAN+rVV10, r²SCAN, PBEsol and the LDA, with Bader's charges by critic2 (12 atoms): 193 s on 8 vCPUs (AMD EPYC).", "a crystal's one-shot HSE06 single point in VASP, after one in r²SCAN+rVV10, 3 runs (12 atoms): 183 to 250 s each on 8 vCPUs (AMD EPYC).", "a crystal's HSE06 single point in VASP, after one in r²SCAN+rVV10, 3 runs (12 atoms): 925 to 1,148 s each on 32 vCPUs (AMD EPYC).", "a crystal's single points in VASP, in r²SCAN+rVV10, r²SCAN, PBEsol and the LDA, with Bader's charges by critic2, 2 runs (12 atoms): 155 to 179 s each on 16 vCPUs (AMD EPYC).", "a crystal's r²SCAN+rVV10 relaxation in VASP, with steps from PET-MAD, 2 runs (12 atoms): 330 to 446 s each on 8 vCPUs (Intel Xeon)."]}